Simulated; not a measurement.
{"step": "AlF3* → AlF2* + F*", "face": "W(110)", "about": "Part of a network of reactions for the thermal atomic layer deposition of W on itself. The slab was cut from the crystal at rev-vdW-DF2's lattice (a = 3.172 Å), and is 6.7 Å thick, with its lowest 50% of atoms held. In rev-vdW-DF2's tests of this slab with Cl, CO and an adatom, a finer k-mesh than the energies' moved an energy of adsorption by up to 0.04 eV (2.1%), a wider cell (where the site was the same) by 0.010 eV (0.5%), and more held layers by 0.02 eV (0.8%), where the percentages are of those energies' mean size.", "method": "Plane-wave PAW DFT in our DFT code. rev-vdW-DF2 made the structures and vibrations, from starts that learned potentials proposed, and r²SCAN+rVV10, optB88-vdW and RPBE are single points on those structures. optB88-vdW is close kin to rev-vdW-DF2, so their agreement shows little, and RPBE has no dispersion, so it binds large fragments too weakly. A star marks what is adsorbed. Each fragment is alone in its cell on a clean face, where a film that grows is crowded and rough. Energies are electronic, with no zero-point energy unless they say so. The slab is W64, with its lowest 32 atoms held, in a cell of 1.14 nm² by 25 Å, with a dipole correction. Its k-mesh is 3×3 for structures and 3×3 for energies, which are extrapolated from a Gaussian smearing of 0.2 eV. Each energy had a search for lower electronic states. rev-vdW-DF2's also tested for a magnet, and the other methods have spin only where it found one. Wavenumbers are with the slab held still, so by the reduced mass the stretch of a bond to one of its atoms is too low, by up to about half where that atom is much the lighter. Reactants and products are each at their lowest found, and apart, from runs that aren't among those timed here. Free molecules and solids were relaxed in rev-vdW-DF2 too, in cells and meshes of their own, and each method has one cutoff for them and the slab. Atoms count as bonded within 1.22 times the sum of their covalent radii plus 0.1 Å, and hollows of different stacking aren't told apart.", "search": "The learned potential PET-MAD began 18 scans and 40 guesses with the bonds half made, and refined the lowest, which it also tried at 24 other places. Another learned potential climbed from 32 copies of the lowest tops. DFT tried 3 of the lowest paths, and a lower one may exist. Moves between sites and conformers are taken to be faster than the step. One calculator jumped between all these structures, which is the likely cause of any warning on its trajectory's energy.", "known_errors": ["Against 15 barriers of small molecules on Ru, Rh, Ir and NiAl, derived from measurements (three are those of functionals that match molecular beams, one of them RPBE), the mean absolute error was 0.41 eV (46% of the mean size) in rev-vdW-DF2, 0.50 (55%) in r²SCAN+rVV10, 0.35 (39%) in optB88-vdW and 0.16 (18%) in RPBE. On average rev-vdW-DF2 put the 7 from the gas 0.56 eV (77%) too low, the 5 splittings on the surface 0.29 eV (31%) too low and the 3 recombinations 0.28 eV (22%) too high. In rev-vdW-DF2, 29 differences between them of over 0.2 eV (0.87 on average) were 58% off, and 86% had the right sign. So rev-vdW-DF2 missed our pass mark (0.2 eV and 25%, with differences under 50% off and 85% right in sign). RPBE met it. Trends between faces are barely tested. No measured case had a halogen, a precursor or a large ligand, or was on Mo or a silicide.", "In all 26 whole reactions that were checked against tabulated enthalpies (of metal halides, carbonyls and RuO₄), all four methods put the way from the gaseous precursor to the film too far uphill, by a mean 1.6 to 1.9 eV a molecule (47% to 57% of the mean size). Their spread doesn't show this error, and how it's shared among the steps is unknown.", "A random 162 steps were searched again on PET-MAD alone, about three times as hard and from another seed. In rev-vdW-DF2 its top was over 0.1 eV lower (about 14% of a typical barrier) in 24, and that much higher in 11. Only 10 of the lower ones were converged saddles that lead to the products, and those were at most 0.5 eV lower.", "As a test of the program alone, VASP made r²SCAN+rVV10 single points on the same structures for 1099 steps of smaller fragments without spin. Its barriers differed from our DFT code's by a mean 0.004 eV (0.6% of their mean size), and by at most 0.03."], "outcome": "The top is a saddle that was converged on DFT's forces, with a negative curvature along its mode. DFT relaxations from its two sides gave the structures before and after it. Those could stop at 0.05 eV/Å, so either may be a shelf and no true minimum.", "top_above_the_reactants_eV": {"rev-vdW-DF2": 0.58, "r²SCAN+rVV10": 0.6, "optB88-vdW": 0.62, "RPBE": 0.63, "range": "0.05 eV, 8% of their mean size (0.04 eV without RPBE)"}, "top_above_the_free_molecule_eV": {"rev-vdW-DF2": -1.39, "r²SCAN+rVV10": -1.75, "optB88-vdW": -1.38, "RPBE": -0.68, "range": "1.07 eV, 82% of their mean size (0.37 eV without RPBE)", "signs": "agree"}, "reaction_energy_eV": {"rev-vdW-DF2": 0.48, "r²SCAN+rVV10": 0.51, "optB88-vdW": 0.53, "RPBE": 0.49, "range": "0.05 eV, 10% of their mean size (0.05 eV without RPBE)", "signs": "agree"}, "rates": {"about": "By transition-state theory, at kT/h over the highest in free energy of the top and the two sides, with no tunnelling, diffusion or count of equivalent paths. Where two fragments meet, a constant is per site, and is to be multiplied by both coverages. The adsorbate's atoms vibrate harmonically on a rigid slab, with imaginary modes and those under 50 cm⁻¹ raised to that, which understates the entropy of what is loosely bound.", "°C": [200, 300, 400], "forward": {"rev-vdW-DF2_zero_point_change_to_the_top_eV": -0.02, "rev-vdW-DF2_prefactor_over_the_top_at_300_°C_per_s": "3.7e+12", "log10_rate_constant_per_s": {"rev-vdW-DF2": [6.5, 7.6, 8.4], "r²SCAN+rVV10": [6.3, 7.5, 8.2], "optB88-vdW": [6.2, 7.3, 8.1], "RPBE": [6.1, 7.2, 8.0], "range": [0.4, 0.4, 0.4], "range_without_RPBE": [0.3, 0.3, 0.3]}}, "backward": {"rev-vdW-DF2_zero_point_change_to_the_top_eV": 0.0, "rev-vdW-DF2_prefactor_over_the_top_at_300_°C_per_s": "9.0e+11", "log10_rate_constant_per_s": {"rev-vdW-DF2": [10.8, 11.0, 11.2], "r²SCAN+rVV10": [10.9, 11.1, 11.2], "optB88-vdW": [11.0, 11.2, 11.3], "RPBE": [10.5, 10.7, 10.9], "range": [0.5, 0.5, 0.4], "range_without_RPBE": [0.2, 0.2, 0.1]}}, "from_the_gas": {"about": "Of an ideal gas that is trapped at every collision, and then either leaves or takes this step, on 15 sites a nm².", "collisions_per_site_and_s_at_10_Pa": [8800.0, 8000.0, 7400.0], "log10_chance_per_collision": {"rev-vdW-DF2": [0.0, 0.0, 0.0], "r²SCAN+rVV10": [0.0, 0.0, 0.0], "optB88-vdW": [0.0, 0.0, 0.0], "RPBE": [0.0, 0.0, -0.1], "range": [0.0, 0.0, 0.1], "range_without_RPBE": [0.0, 0.0, 0.0]}}}, "in_rev-vdW-DF2": {"apart": {"AlF3*": "Al to 3 W; F to 1 W (×2)", "AlF2*": "Al to 4 W; F to 1 W", "F*": "F to 2 W"}, "along_the_path": {"before": {"eV_against_the_top_on_the_structures_mesh": -0.59, "parting_Al1–F4_Å": 1.78, "bonded": "Al to 3 W; F to 1 W (×2)"}, "top": {"eV_against_the_top_on_the_structures_mesh": 0.0, "parting_Al1–F4_Å": 3.28, "bonded": "Al to 2 W; F to 1 W; F to 2 W"}, "after": {"eV_against_the_top_on_the_structures_mesh": -0.03, "parting_Al1–F4_Å": 3.88, "bonded": "Al to 4 W; F to 1 W; F to 2 W"}}, "at_the_top": {"bonds_to_the_slab_Å": {"Al1–W(s)": [2.58, 2.94], "F3–W(s)": [2.24], "F4–W(s)": [2.13, 2.15]}, "own_bonds_Å": {"Al1–F2": 1.66, "Al1–F3": 1.77}, "bader_charge_e": -0.52, "bader_charges_e": {"Al1": 1.92, "F2": -0.87, "F3": -0.85, "F4": -0.71}, "work_function_eV": {"clean": 5.02, "with_it": 5.53}, "d_band_centre_of_the_bonded_atoms_when_clean_eV": 0.0, "largest_move_of_a_slab_atom_Å": 0.1, "wavenumbers_cm-1": "21i 78 108 136 140 168 206 219 319 397 564 826", "structure_Å": "Al1 0.00 0.00 2.34; F2 0.46 -0.27 3.91; F3 -1.75 0.22 2.29; F4 -1.30 2.95 1.69; W(s) -1.82 0.22 0.05; W(s) 1.00 0.29 -0.01; W(s) -2.70 2.91 0.06; W(s) 0.10 2.84 0.08"}}, "notes": ["No barrier was sought between the gas and its adsorbed state."], "run_times": ["a search for a fragment's poses with the learned potential PET-MAD (68 atoms): 279 s on 16 vCPUs (AMD EPYC).", "a search for a step's saddles with the learned potential PET-MAD (68 atoms): 292 s on 16 vCPUs (AMD EPYC).", "rev-vdW-DF2 search for a saddle and its ends in our DFT code, with the learned potential PET-MAD choosing the steps (68 atoms): 1,125 s on 16 vCPUs (AMD EPYC).", "rev-vdW-DF2 relaxation of a slab in our DFT code (64 atoms): 78 s on 16 vCPUs (Intel Xeon).", "rev-vdW-DF2 single point on a slab in our DFT code, with a search for lower electronic states, 3 runs (64 to 68 atoms): 122 to 981 s each on 16 vCPUs (AMD EPYC, Intel Xeon).", "r²SCAN+rVV10 single point on a slab in our DFT code, with a search for lower electronic states, 2 runs (64 to 68 atoms): 151 to 468 s each on 16 vCPUs (AMD EPYC, Intel Xeon).", "optB88-vdW single point on a slab in our DFT code, with a search for lower electronic states, 2 runs (64 to 68 atoms): 45 to 174 s each on 16 vCPUs (AMD EPYC, Intel Xeon).", "RPBE single point on a slab in our DFT code, with a search for lower electronic states, 2 runs (64 to 68 atoms): 29 to 101 s each on 16 vCPUs (AMD EPYC, Intel Xeon).", "searches for saddles and their ends with a learned potential, and not DFT (68 atoms): 15 s on one shared H100.", "rev-vdW-DF2 force constants of an adsorbate by finite differences in our DFT code (68 atoms): 780 s on 16 vCPUs (AMD EPYC)."]}